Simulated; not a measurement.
{"material": "Ag(001) on TeO₂(101) (paratellurite structure)", "family": "metal films on oxides and halides", "design": {"metal": "Ag(001)", "substrate": "TeO2(101)"}, "interface": "Ag(001) on TeO₂(101) (paratellurite structure)", "metal_structure": "fcc", "model": "A clean film on a clean face, at 0 K. It is strained to a common cell with at least six of its atoms to a layer, and never to a smaller one or a multiple of that, even where the two lattices match, so it usually meets the face at many different sites. The work of adhesion is the work to part them, or twice the metal's surface energy if that is less. The contact angle follows from it by the Young–Dupré equation.", "method": "r²SCAN+rVV10 with PAW at 450 eV, in the DFT code. The learned potential PET-MAD searched for the face's reconstruction and the film's placing, and DFT relaxed the lowest that it found, with the ceramic's lower half held and the film's outer layers rigid. There is no dipole correction. Each material's crystal and surface energy, and an insulator's band edges, were calculated once beforehand, and aren't among this design's timed runs.", "check_against_measurements": {"summary": "The work of adhesion was compared with published wetting, mostly read at second hand (Harding 1970, Ogino 1973, Li 1992, Gladkikh 2015, and others). Nearly all is of liquid drops, whose works were divided by 0.78, the median ratio of the liquids' measured tensions to the calculated surface energies. On 46 pairs, changes were 0.73 J/m² off, against 0.84 for predicting none, but changes of substrate alone were no better than predicting none, and Fe, Co and Ni on silica came out about 1 J/m² too low. So the least change is supported only for a change of metal. A single contact angle, fitted to all pairs, does better, at 0.60. Pairs that reacted in the laboratory were left out, though some are allowed here, such as Ti on MgO. The angle was not scored, and the height and the barrier are unchecked. Three pairs that were found later, on Y₂O₃ and BaTiO₃, were missed by 0.4 to 0.6 J/m², and leave those figures nearly as they are. Only 16 of the listed crystals were compared, so the rest are unchecked, as are films of Sb, Bi and compounds.", "properties": {"work of adhesion": {"bar": "missed, with an error in a change of 0.73 J/m² where at most 0.45 was allowed, and 73% of signs right where 80% were needed", "least_change_taken_as_resolved": "0.8 J/m²"}}, "failed": {"a work of adhesion's change between two substrates": "an error in a change of 0.68 J/m², against a bar of 0.45 and 0.60 for predicting no change"}}, "work_of_adhesion_J_per_m2": 0.61, "work_to_part_J_per_m2": 0.61, "work_to_part_before_sides_relax_J_per_m2": 0.72, "work_to_part_by_PET_MAD_J_per_m2": 0.4, "contact_angle_degrees": 122, "metal_surface_energy_J_per_m2": 1.29, "ceramic_surface_energy_mean_of_both_faces_J_per_m2": 0.53, "first_layer_above_highest_ceramic_atom_angstrom": 2.31, "first_layer_to_nearest_ceramic_atom": {"Ag–Te": {"least_angstrom": 2.78, "mean_angstrom": 3.38}, "Ag–O": {"least_angstrom": 2.39, "mean_angstrom": 2.96}}, "in_the_top_angstrom_of_a_cell_of_the_bare_face": "3 O and 2 Te", "area_angstrom2": 86.3, "film_principal_strains": [0.0507, -0.0115], "angle_as_laid_between_film_shortest_in_plane_bond_and_face_shortest_repeat_degrees": 17.4, "k_mesh": [3, 3, 1], "electron_barrier_with_HSE06_edges_eV": 1.32, "ceramic_HSE06_gap_on_its_mesh_eV": 4.25, "barrier_range_over_the_middle_atoms_eV": 0.22, "barrier_definition": "The bulk's HSE06 conduction edge, lined up on the electrostatic potential at the slab's middle atoms, less the slab's r²SCAN+rVV10 Fermi level. The range is the span of those atoms' line-ups. That span is between single sites of a thin, relaxed slab, and isn't the mean's error. In 173 test designs the innermost atoms alone moved the mean by at most about 0.25 eV.", "bulk_HSE06_and_r2SCAN_edges_seconds_on_16_CPUs": 32, "crystals": ["TeO₂ is indexed in P41212, with a = 4.788 Å, c = 7.630 Å, as DFT relaxed it. It started from the Crystallography Open Database's entry 1530871, which PET-MAD relaxed first."], "structure_relaxed_by_PET_MAD": {"cell_angstrom": [[-9.008, 0.0, 0.0], [0.0, -9.575, 0.0], [0.0, 0.0, 30.322]], "elements": ["Te", "Te", "O", "O", "O", "O", "O", "O", "Te", "Te", "O", "O", "O", "O", "Te", "Te", "O", "O", "O", "O", "O", "O", "Te", "Te", "Te", "Te", "O", "O", "O", "O", "O", "O", "Te", "Te", "O", "O", "O", "O", "Te", "Te", "O", "O", "O", "O", "O", "O", "Te", "Te", "Te", "Te", "O", "O", "O", "O", "O", "O", "Te", "Te", "O", "O", "O", "O", "Te", "Te", "O", "O", "O", "O", "O", "O", "Te", "Te", "Ag", "Ag", "Ag", "Ag", "Ag", "Ag", "Ag", "Ag", "Ag", "Ag", "Ag", "Ag", "Ag", "Ag", "Ag", "Ag", "Ag", "Ag", "Ag", "Ag", "Ag", "Ag", "Ag", "Ag", "Ag", "Ag", "Ag", "Ag", "Ag", "Ag", "Ag", "Ag", "Ag", "Ag", "Ag", "Ag", "Ag", "Ag", "Ag", "Ag"], "positions_angstrom": [[-6.805, -4.748, 5.586], [-6.805, -9.536, 5.586], [-8.862, -0.725, 5.708], [-8.862, -5.512, 5.708], [-5.053, -3.915, 5.5], [-5.053, -8.702, 5.5], [-2.329, -4.086, 5.995], [-2.329, -8.874, 5.995], [-3.59, -2.725, 6.303], [-3.59, -7.512, 6.303], [-7.541, -3.389, 6.652], [-7.541, -8.177, 6.652], [-6.134, -1.076, 7.036], [-6.134, -5.863, 7.036], [-0.887, -0.204, 7.188], [-0.887, -4.992, 7.188], [-2.133, -1.604, 7.422], [-2.133, -6.391, 7.422], [-8.699, -1.649, 8.345], [-8.699, -6.436, 8.345], [-4.24, -3.116, 8.042], [-4.24, -7.904, 8.042], [-6.954, -2.284, 8.329], [-6.954, -7.071, 8.329], [-3.885, -4.686, 9.475], [-3.885, -9.474, 9.475], [-6.538, -0.68, 9.624], [-6.538, -5.468, 9.624], [-2.103, -4.131, 9.65], [-2.103, -8.919, 9.65], [-8.51, -3.682, 10.205], [-8.51, -8.469, 10.205], [-0.969, -2.509, 10.493], [-0.969, -7.296, 10.493], [-4.771, -3.546, 10.691], [-4.771, -8.334, 10.691], [-3.424, -1.106, 11.233], [-3.432, -5.905, 11.212], [-7.2, -0.129, 11.331], [-7.193, -4.921, 11.335], [-8.692, -1.269, 11.654], [-8.693, -6.061, 11.632], [-6.104, -1.75, 12.191], [-6.12, -6.556, 12.187], [-1.63, -3.124, 12.192], [-1.617, -7.886, 12.205], [-4.312, -2.327, 12.358], [-4.324, -7.108, 12.355], [-1.235, -4.718, 13.463], [-1.258, -9.448, 13.53], [-3.993, -0.85, 13.945], [-4.004, -5.573, 13.884], [-8.487, -4.069, 13.548], [-8.516, -8.811, 13.699], [-6.046, -3.921, 14.401], [-5.948, -8.725, 14.58], [-7.389, -2.582, 14.673], [-7.284, -7.394, 14.839], [-2.078, -3.554, 14.773], [-2.194, -8.258, 14.789], [-0.782, -1.037, 15.271], [-0.609, -5.917, 15.178], [-4.638, -0.403, 15.67], [-4.641, -4.941, 15.543], [-6.054, -1.637, 16.01], [-5.902, -6.281, 16.067], [-3.326, -1.848, 16.44], [-3.131, -6.172, 16.488], [-8.327, -3.188, 16.196], [-8.176, -7.972, 16.382], [-1.442, -2.466, 16.314], [-1.496, -7.174, 16.278], [-6.432, -3.476, 18.661], [-3.77, -2.481, 18.74], [-0.974, -1.505, 18.932], [-7.291, -0.612, 18.686], [-5.524, -6.35, 18.635], [-2.823, -5.31, 18.748], [-0.086, -4.477, 18.747], [-4.612, 0.405, 18.762], [-1.906, -8.345, 18.896], [-8.188, -7.318, 18.694], [-8.178, -2.566, 20.748], [-5.538, -1.555, 20.717], [-2.851, -0.61, 20.795], [-0.041, 0.372, 20.78], [-7.28, -5.425, 20.703], [-4.637, -4.408, 20.688], [-1.927, -3.492, 20.731], [-6.399, -8.243, 20.716], [-3.734, -7.241, 20.73], [-0.99, -6.342, 20.719], [-6.408, -3.475, 22.785], [-3.706, -2.518, 22.785], [-1.003, -1.56, 22.785], [-7.309, -0.603, 22.785], [-5.507, -6.348, 22.785], [-2.805, -5.39, 22.785], [-0.103, -4.433, 22.785], [-4.606, 0.355, 22.785], [-1.904, -8.263, 22.785], [-8.21, -7.306, 22.785], [-8.21, -2.518, 24.822], [-5.507, -1.56, 24.822], [-2.805, -0.603, 24.822], [-0.103, 0.355, 24.822], [-7.309, -5.39, 24.822], [-4.606, -4.433, 24.822], [-1.904, -3.475, 24.822], [-6.408, -8.263, 24.822], [-3.706, -7.306, 24.822], [-1.003, -6.348, 24.822]]}, "structure_relaxed_by_DFT": {"cell_angstrom": [[-9.008, 0.0, 0.0], [0.0, -9.575, 0.0], [0.0, 0.0, 30.322]], "elements": ["Te", "Te", "O", "O", "O", "O", "O", "O", "Te", "Te", "O", "O", "O", "O", "Te", "Te", "O", "O", "O", "O", "O", "O", "Te", "Te", "Te", "Te", "O", "O", "O", "O", "O", "O", "Te", "Te", "O", "O", "O", "O", "Te", "Te", "O", "O", "O", "O", "O", "O", "Te", "Te", "Te", "Te", "O", "O", "O", "O", "O", "O", "Te", "Te", "O", "O", "O", "O", "Te", "Te", "O", "O", "O", "O", "O", "O", "Te", "Te", "Ag", "Ag", "Ag", "Ag", "Ag", "Ag", "Ag", "Ag", "Ag", "Ag", "Ag", "Ag", "Ag", "Ag", "Ag", "Ag", "Ag", "Ag", "Ag", "Ag", "Ag", "Ag", "Ag", "Ag", "Ag", "Ag", "Ag", "Ag", "Ag", "Ag", "Ag", "Ag", "Ag", "Ag", "Ag", "Ag", "Ag", "Ag", "Ag", "Ag"], "positions_angstrom": [[-6.805, -4.748, 5.586], [-6.805, -9.536, 5.586], [-8.862, -0.725, 5.708], [-8.862, -5.512, 5.708], [-5.053, -3.915, 5.5], [-5.053, -8.702, 5.5], [-2.329, -4.086, 5.995], [-2.329, -8.874, 5.995], [-3.59, -2.725, 6.303], [-3.59, -7.512, 6.303], [-7.541, -3.389, 6.652], [-7.541, -8.177, 6.652], [-6.134, -1.076, 7.036], [-6.134, -5.863, 7.036], [-0.887, -0.204, 7.188], [-0.887, -4.992, 7.188], [-2.133, -1.604, 7.422], [-2.133, -6.391, 7.422], [-8.699, -1.649, 8.345], [-8.699, -6.436, 8.345], [-4.24, -3.116, 8.042], [-4.24, -7.904, 8.042], [-6.954, -2.284, 8.329], [-6.954, -7.071, 8.329], [-3.885, -4.686, 9.475], [-3.885, -9.474, 9.475], [-6.538, -0.68, 9.624], [-6.538, -5.468, 9.624], [-2.103, -4.131, 9.65], [-2.103, -8.919, 9.65], [-8.51, -3.682, 10.205], [-8.51, -8.469, 10.205], [-0.969, -2.509, 10.493], [-0.969, -7.296, 10.493], [-4.771, -3.546, 10.691], [-4.771, -8.334, 10.691], [-3.442, -1.115, 11.184], [-3.44, -5.919, 11.166], [-7.202, -0.137, 11.334], [-7.194, -4.928, 11.337], [-8.687, -1.276, 11.619], [-8.678, -6.073, 11.599], [-6.112, -1.745, 12.174], [-6.116, -6.553, 12.169], [-1.623, -3.085, 12.177], [-1.598, -7.872, 12.191], [-4.319, -2.299, 12.357], [-4.322, -7.089, 12.348], [-1.254, -4.711, 13.45], [-1.259, -9.478, 13.52], [-4.026, -0.834, 13.858], [-4.039, -5.561, 13.806], [-8.502, -4.078, 13.545], [-8.516, -8.864, 13.685], [-6.033, -3.866, 14.378], [-5.932, -8.66, 14.509], [-7.416, -2.579, 14.681], [-7.303, -7.375, 14.79], [-2.122, -3.579, 14.716], [-2.195, -8.314, 14.761], [-0.81, -1.103, 15.188], [-0.682, -5.93, 15.099], [-4.64, -0.361, 15.592], [-4.654, -4.95, 15.484], [-6.06, -1.563, 15.936], [-5.939, -6.255, 15.973], [-3.368, -1.852, 16.356], [-3.209, -6.267, 16.389], [-8.283, -3.193, 16.213], [-8.14, -7.952, 16.346], [-1.505, -2.462, 16.314], [-1.533, -7.165, 16.245], [-6.441, -3.465, 18.639], [-3.769, -2.468, 18.699], [-0.96, -1.456, 18.843], [-7.278, -0.597, 18.64], [-5.519, -6.311, 18.622], [-2.807, -5.326, 18.692], [-0.083, -4.484, 18.667], [-4.616, 0.407, 18.744], [-1.913, -8.335, 18.846], [-8.176, -7.312, 18.646], [-8.194, -2.546, 20.675], [-5.54, -1.548, 20.66], [-2.836, -0.612, 20.726], [-0.042, 0.384, 20.712], [-7.298, -5.394, 20.641], [-4.626, -4.396, 20.622], [-1.911, -3.48, 20.654], [-6.405, -8.226, 20.649], [-3.727, -7.24, 20.672], [-0.987, -6.331, 20.645], [-6.408, -3.464, 22.668], [-3.706, -2.506, 22.668], [-1.003, -1.549, 22.668], [-7.309, -0.592, 22.668], [-5.507, -6.337, 22.668], [-2.805, -5.379, 22.668], [-0.102, -4.422, 22.668], [-4.606, 0.366, 22.668], [-1.904, -8.252, 22.668], [-8.209, -7.294, 22.668], [-8.209, -2.506, 24.706], [-5.507, -1.549, 24.706], [-2.805, -0.592, 24.706], [-0.102, 0.366, 24.706], [-7.309, -5.379, 24.706], [-4.606, -4.422, 24.706], [-1.904, -3.464, 24.706], [-6.408, -8.252, 24.706], [-3.706, -7.294, 24.706], [-1.003, -6.337, 24.706]]}, "run_times": ["search of a film's placings with PET-MAD (112 atoms): 84 s on 16 vCPUs (AMD EPYC).", "r²SCAN+rVV10 relaxation of a slab, 5 runs (40 to 112 atoms): 54 to 517 s each on 16 vCPUs (AMD EPYC, Intel Xeon).", "r²SCAN+rVV10 levels of a slab (112 atoms): 103 s on 16 vCPUs (AMD EPYC)."]}